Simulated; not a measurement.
{"formula": "Cs2AgCmI6", "space_group": "Fm-3m", "property": "electric field gradients and quadrupole couplings", "method": {"name": "r²SCAN+rVV10", "program": "dft", "known_error": "In our tests on 74 crystals, none a known magnet or with a U, 83 quadrupole couplings lay typically 10% from the measured ones, but small ones can be far off, and in four salts with nearly degenerate d orbitals Fe's Mössbauer splittings were mostly 1.6 to 3 times too large."}, "notes": ["The gradients are for atoms at rest. Vzz is the tensor's principal value of largest size. A coupling is the size of eQVzz/h, for the isotope's tabulated quadrupole moment Q (Stone, IAEA, INDC(NDS)-0833, 2021).", "Spin–orbit coupling is left out, which can move the gradients at and beside Cm and I. In our tests it moved some heavy elements' by next to nothing, and Bi's in Bi₂Se₃ by over half.", "The gradients are those of the magnetic state, whose order, uneven filling of the orbitals or slight distortion can give a site a gradient or an asymmetry that the structure's symmetry forbids. Where it makes a site's atoms differ, the largest is given. An NQR line leaves out the hyperfine field of that order, which would split it.", "The remaining notes are on the crystal's structure and ground state.", "Nearly all the compounds of Cm from which the hull is built are copies of like elements' compounds, so a missing competing phase is likelier than usual.", "The gap of a halide in r²SCAN+rVV10 is typically 25 to 35% too narrow, by our tests.", "With spin–orbit coupling a gap in r²SCAN+rVV10 is usually too narrow, so it needn't be nearer the real one than the gap without.", "r²SCAN+rVV10 can choose the wrong magnetic order, or give one to a crystal that really has none."], "caution": "The crystal's structure or ground state is in some doubt; see the notes after the results.", "values": {"sites": {"Cs": {"Vzz_1e21_V_per_m2": 0.0}, "Ag": {"Vzz_1e21_V_per_m2": 0.0}, "Cm": {"Vzz_1e21_V_per_m2": null}, "I": {"Vzz_1e21_V_per_m2": 19.5, "asymmetry": 0.0, "Vzz_axis": "along ⟨100⟩ (along its bonds to Ag and Cm)", "isotope": "127I", "quadrupole_coupling_size_MHz": 325, "highest_NQR_line_MHz": 97.4}}}, "structure": {"cell": {"a": 12.055}, "sites": [["Cs", "8c", 0.25, 0.25, 0.25], ["Ag", "4a", 0, 0, 0], ["Cm", "4b", 0.5, 0.5, 0.5], ["I", "24e", 0.2473, 0, 0]], "relaxed_in": "r²SCAN+rVV10", "starting_structure": "a guess, made by putting other elements into another crystal's structure, with its cell estimated from like compounds, by learned potentials and a fit to DFT's volumes"}, "ground_state": {"method": "r²SCAN+rVV10", "program": "dft", "energy_above_hull_meV_per_atom": 19, "magnetic_order": "antiferromagnetic"}, "notes_on_the_results": {"notes": ["In 10²¹ V/m², Vzz comes out as −0.01 (asymmetry 0.00) at Cm. That isn't given as a value, since the f shell may be partly filled, and this calculation can't be relied on for which of its orbitals are filled.", "Among the atoms of I, Vzz lies along 3 different directions.", "By Löwdin's projections, I's p orbital along the axis of Vzz holds 1.70 electrons, and the two across it 1.83 each on average. These counts move charge from anions to cations, so they compare only between sites with like neighbours, and to about 0.03 electron. In our tests an imbalance of under 0.2 electron followed the gradient poorly.", "The remaining notes are on the crystal's structure and ground state.", "The spins lie 8.5 Å or more apart and hardly couple, so they would be paramagnetic at all but the lowest temperatures.", "The ground state's band edges weren't searched for again with spin–orbit coupling, so its gap with that may be too wide."]}, "run_times": {"this_property": ["r²SCAN+rVV10 single point with electric field gradients (20 atoms, 54 k-points, spin-polarised): 63 s on 16 vCPUs (Intel Xeon).", "r²SCAN+rVV10 single point (20 atoms, 54 k-points, spin-polarised): 46 s on 16 vCPUs (Intel Xeon).", "Together these used 29 vCPU-minutes."]}}